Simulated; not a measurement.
{"formula": "SrPdPtAl2", "space_group": "P4/nmm", "property": "Bader charges", "method": {"name": "r²SCAN, with Bader's analysis of the density", "program": "our DFT code", "known_error": "In our tests on over 100 crystals, our DFT code's and VASP's mean charges of an element differed by 0.01 e in the median, and by about 0.3 e at most, in perchlorates, where our DFT code's match a calculation with all the electrons."}, "notes": ["Sites are numbered by element in the order of the structure's list, and are given only where an element's atoms differ by 0.05 e or more.", "A Bader charge is not an oxidation state: in a salt it's usually smaller, and in an alloy it also counts how the atoms share the space.", "Our own script averages the atoms' charges, and gives any maximum of the density on a bond between two like atoms of a non-metal or metalloid to those atoms.", "Electrons between the atoms, as in an electride, count as an atom's unless the density has a maximum there.", "The values leave out spin–orbit coupling."], "values": {"mean_charges_e": {"Sr": 1.41, "Pd": -1.67, "Pt": -3.07, "Al": 1.67}, "charges_of_unlike_sites_e": {"Al1": 1.73, "Al2": 1.6}, "mean_basin_volumes_Å3": {"Sr": 17.9, "Pd": 26.5, "Pt": 37.1, "Al": 8.8}}, "structure": {"origin_choice": 2, "cell": {"a": 4.438, "c": 10.057}, "sites": [["Sr", "2c", 0.25, 0.25, 0.2449], ["Pd", "2a", 0.75, 0.25, 0], ["Pt", "2c", 0.25, 0.25, 0.6285], ["Al", "2b", 0.75, 0.25, 0.5], ["Al", "2c", 0.25, 0.25, 0.8806]], "relaxed_in": "r²SCAN", "starting_structure": "a calculated one from the Open Quantum Materials Database"}, "ground_state": {"method": "r²SCAN", "program": "our DFT code", "energy_above_hull_meV_per_atom": 0, "magnetic_order": "none"}, "run_times": {"this_property": ["Our DFT code, r²SCAN single point with Bader charges (10 atoms, 432 k-points): 26 s on 4 vCPUs (AMD EPYC)."]}}